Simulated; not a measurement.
{"formula": "Ba3MnAmS6", "space_group": "R-3c", "property": "relaxed structure and formation energy", "method": {"name": "r²SCAN+rVV10", "program": "dft", "known_error": "On compounds of Pa to Cm in our tests, with or without rVV10, it missed over 50 measured formation enthalpies by 0.07 to 0.08 eV per atom and 147 volumes by 2.2% on average."}, "notes": ["DFT took every step of the relaxation. No distortion of lower symmetry was looked for, except any that an order of spins or orbitals brings, so the crystal may be unstable against one.", "The values with spin–orbit coupling rest on a further run, with no atom moved and the spins started along c. All the others leave it out. With Pa to Cm we haven't tested the coupling's effect on the formation energy against measurement, and it can differ much between functionals and between programs.", "The hull is built from a list of measured and predicted phases of these elements, in the same method. Most of those were relaxed by a learned potential and then loosely by DFT, which in a few left the potential's cell as it was.", "In our tests the cohesive energies of 22 transition metals missed by 0.4 eV per atom on average, and a compound carries its elements' errors in proportion.", "In our tests the cohesive energies of Th to Cm missed by up to 1 eV per atom.", "The density takes Am's mass number as 243.", "The states at the Fermi level are averaged over about 0.1 eV.", "Our list of phases has no other structure of this formula, so none was compared.", "Nearly all the compounds of Am from which the hull is built are copies of like elements' compounds, so a missing competing phase is likelier than usual.", "A partly filled 5f shell has several states in r²SCAN, and a calculation can end in one that is up to 0.1 eV per atom above the lowest, with another gap and another ranking of the magnetic orders. In our tests against measurement, r²SCAN bound trivalent americium too weakly, by about 0.8 eV for each Am atom, and tetravalent by 0.4. So it can make americium divalent where it really isn't.", "The moments on americium are the spins alone, without the orbital moment. In trivalent americium, the usual kind, the orbital moment cancels the spin, so americium may really have no moment.", "Americium has no stable isotope, so this crystal is radioactive.", "r²SCAN puts the filled 5f levels of americium too high and the empty ones too low, which can close a gap, and then makes its magnetic order unreliable.", "Without a U, r²SCAN+rVV10 can turn an insulating sulfide or selenide with moments into a metal, as r²SCAN did GaV₄S₈ in our tests, though most such metals had no gap in HSE06 either.", "r²SCAN+rVV10 can give a metal moments that are too large, or that the real one lacks, and can choose the wrong order."], "caution": "Some of these results are doubtful; see the notes after them.", "values": {"formation_energy_eV_per_atom": -2.051, "energy_above_hull_meV_per_atom": 0, "cohesive_energy_eV_per_atom": 4.89, "band_gap_eV": 0.0, "states_at_fermi_level_per_eV_per_atom": 0.32, "unenhanced_sommerfeld_coefficient_mJ_per_K2_per_mol_of_atoms": 0.75, "density_g_per_cm3": 5.29, "volume_Å3_per_atom": 25.75, "magnetic_order": "ferromagnetic", "kind_of_order_is_decided_in_this_method": true, "net_moment_μB_per_formula_unit": 10.0, "formation_energy_with_spin_orbit_eV_per_atom": -2.059, "band_gap_with_spin_orbit_eV": 0.0, "states_at_fermi_level_with_spin_orbit_per_eV_per_atom": 0.63, "dimensions_of_bonding": 3, "is_polar": false, "nearest_neighbours_Å": {"Mn–S": 2.5, "Am–S": 2.78, "Ba–S": 3.18}, "neighbours": {"Ba": "8 S at 3.18 to 3.29 Å", "Mn": "6 S at 2.50 Å [MnS₆ octahedron]", "Am": "6 S at 2.78 Å [distorted AmS₆ trigonal prism]", "S": "1 Mn at 2.50 Å, 1 Am at 2.78 Å and 4 Ba at 3.18 to 3.29 Å"}, "shortest_distances_of_other_pairs_Å": {"Mn–Am": 3.44, "Ba–Mn": 3.92}, "lowest_mixture_of_other_formulas": [{"formula": "BaS", "space_group": "Fm-3m", "share_of_atoms": 0.303, "formation_energy_eV_per_atom": -2.448, "structure_is_from": "the Materials Project"}, {"formula": "BaMnS3", "space_group": "Pnma", "share_of_atoms": 0.303, "formation_energy_eV_per_atom": -1.518, "structure_is_from": "OQMD"}, {"formula": "Am3S4", "space_group": "I-43d", "share_of_atoms": 0.212, "formation_energy_eV_per_atom": -2.194, "structure_is_by_analogy": true}, {"formula": "Ba2MnS3", "space_group": "Pnma", "share_of_atoms": 0.182, "formation_energy_eV_per_atom": -2.046, "structure_is_from": "the Materials Project"}], "energy_above_that_mixture_meV_per_atom": -12}, "structure": {"cell": {"a": 11.937, "c": 13.773}, "sites": [["Ba", "18e", 0.3768, 0, 0.25], ["Mn", "6b", 0, 0, 0], ["Am", "6a", 0, 0, 0.25], ["S", "36f", 0.0254, 0.1785, 0.3901]], "relaxed_in": "r²SCAN+rVV10", "before_relaxation": {"source": "a guess, made by putting other elements into another crystal's structure, with its cell estimated from like compounds, by learned potentials and a fit to DFT's volumes", "space_group": "R-3c", "cell": {"a": 12.137, "c": 13.571}, "sites": [["Ba", "18e", 0.3798, 0, 0.25], ["Mn", "6b", 0, 0, 0], ["Am", "6a", 0, 0, 0.25], ["S", "36f", 0.0271, 0.1802, 0.3847]]}}, "notes_on_the_results": {"notes": ["Through its 8 S, Ba shares faces with 4 Ba and 2 Mn, edges with 4 Ba and 3 Am, and corners with 4 Ba, 2 Mn and 2 Am. Through its 6 S, Mn shares faces with 6 Ba and 2 Am, and corners with 6 Ba. Through its 6 S, Am shares faces with 2 Mn, edges with 9 Ba, and corners with 6 Ba.", "The formation energy is relative to bcc Ba, antiferromagnetic δ-Mn (lower in r²SCAN+rVV10 than its usual form), double hcp Am (antiferromagnetic in r²SCAN+rVV10, unlike the real metal) and orthorhombic S₈.", "The relaxed crystal is itself among the listed phases, one built by analogy with a form of Ba₃MnUS₆.", "The Mn ions lie on a symmetry axis and, by a rough count from the net moment, may have their d level partly filled, and no run started from a Jahn–Teller distortion that alternates from ion to ion. So r²SCAN+rVV10 could have missed a gap that needs such a distortion, or an order of the orbitals or charges.", "Spin–orbit coupling's change in the states at the Fermi level is so large that it may come from a sharp peak in the density of states, and is then unreliable."]}, "run_times": {"relaxation_and_ground_state": ["r²SCAN+rVV10 single point, 15 runs (spin-polarised): from 22 s (22 atoms, 3×3×3 k-mesh) to 24 min (44 atoms, 128 k-points) on 16 vCPUs, summing to 55 min.", "r²SCAN+rVV10 single point (88 atoms, 64 k-points, spin-polarised): 22 min on 32 vCPUs (Intel Xeon).", "r²SCAN+rVV10 relaxation (22 atoms, 80 k-points, spin-polarised, 5 steps): 3.8 min on 16 vCPUs (Intel Xeon).", "r²SCAN+rVV10 single point with band energies, 2 runs (22 atoms, 256 k-points, spin-polarised): 3.2 min (bands at 69 k-points) and 4.2 min (bands at 9 k-points) on 16 vCPUs (Intel Xeon).", "r²SCAN+rVV10 single point with density of states (22 atoms, 54 k-points, 432-point k-mesh for the density of states, spin-polarised): 89 s on 16 vCPUs (Intel Xeon).", "r²SCAN+rVV10+SOC single point with density of states (22 atoms, 54 k-points, 432-point k-mesh for the density of states): 12 min on 16 vCPUs (Intel Xeon).", "Together these used 33 vCPU-hours."]}}